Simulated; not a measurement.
{"property": "core-level binding energies and their shifts (XPS)", "surface": "hydroxylated wurtzite ZnO(10-10), with 3.0 terminal OH, 3.0 bridging OH and 3.0 H₂O per nm²", "species": "What this step leaves on the surface.", "step": "First ligand exchange, on hydroxylated wurtzite ZnO(10-10), with 3.0 terminal OH, 3.0 bridging OH and 3.0 H₂O per nm²: Zr(NMe₂)₄ binds at O–H and loses NMe₂ as HNMe₂", "equation": "O–H* + Zr(NMe₂)₄ → O–Zr(NMe₂)₃* + HNMe₂", "notation": "A star marks what is bound to the surface. NMe₂ is dimethylamido.", "molecules": ["Zr(NMe₂)₄, tetrakis(dimethylamido)zirconium (TDMAZ)", "HNMe₂, dimethylamine"], "structure_from": "r²SCAN+rVV10 in our DFT code relaxed it, after a search with a learned potential. In that functional the step's energy is -1.75 eV, where a negative one is downhill. That doesn't show that the step occurs, and the product may have lower forms.", "series": ["Core levels after a step on several surfaces: Zr(NMe₂)₄ binds at X–H and loses NMe₂ as HNMe₂, changing the surface", "Core levels after a step on hydroxylated wurtzite ZnO(10-10), with 3.0 terminal OH, 3.0 bridging OH and 3.0 H₂O per nm²: M(NMe₂)₄ binds at O–H and loses NMe₂ as HNMe₂, changing the central atom M", "Core levels after a step on hydroxylated wurtzite ZnO(10-10), with 3.0 terminal OH, 3.0 bridging OH and 3.0 H₂O per nm²: ZrL₄ binds at O–H and loses L as HL, changing the ligand L", "Core levels after a step on hydroxylated wurtzite ZnO(10-10), with 3.0 terminal OH, 3.0 bridging OH and 3.0 H₂O per nm²: a precursor of Zr binds at O–H and loses NMe₂ as HNMe₂, changing the rest of the precursor"], "slab": "The slab was cut from the bulk crystal, with 4 bilayers, of which the lowest 2 are held. Water was partly split on it, at places that were sought with the learned potential PET-MAD and ranked in r²SCAN+rVV10. Its back has the same ending, which is held too. Here its cell has 80 O, 64 Zn, 49 H, Zr, 6 C and 3 N in all, on 1.34 nm², which makes 0.75 of the added species per nm².", "definition": "A binding energy is the energy that takes one electron out of that atom's core shell, with the other electrons relaxed and the nuclei held, as in the main line of an X-ray photoelectron spectrum (XPS). It counts from the clean face's vacuum level, with the substrate's own lines held where they are on the clean face, as spectra are aligned in practice. A measured spectrum counts from the sample's Fermi level, and so lies several eV lower, so it's the distances between the lines here, the substrate's included, that compare with one. A shift is this line less the other, so that a positive one is a higher binding energy. Its initial-state part is the change in the depth of the shell's Kohn–Sham level without a hole, and its final-state part is the rest, which is negative where the hole is better screened. Satellites, multiplets and vibrations are left out.", "method": "Plane-wave PAW DFT in VASP 6.6.1, in r²SCAN, HSE06 and PBEsol, all on that one structure, with a cutoff of 450 eV, real-space projectors, Gaussian smearing of 0.05 eV, the Γ point, and the Coulomb kernel cut off across the vacuum. The PAW files are O, Zn, H, Zr_sv, C and N_GW. Each energy is the difference of two self-consistent total energies, with and without the hole (ΔSCF). The hole is spherical and has no spin, and the rest of the core is frozen. The runs have no spin. The electron leaves the slab. Our own classical correction turns the thin slab, with a hole in every cell, into a thick solid with one hole. It treats the hole as a charge in a layered dielectric (after Komsa and Pasquarello, Phys. Rev. Lett. 110, 095505, 2013), whose permittivity is the slab's own answer to a field in r²SCAN. With a hole the bands' fillings are held, with few or no empty bands, so VASP's warnings of too few bands and of their order are expected. The energy is minimised until a step gains under 3 meV, or for at most 16 steps (twice, if those still gain over 30), in PBEsol from the ground state's orbitals, and then in each other functional from the last one's. That aims at the state which grows out of the ground state, though where the hole pulls an empty level down, electrons can drift into it. Charges are Bader's, from critic2, and count the hole's own. They're only a rough guide to a shift, since a hole makes its atom's basin swell, and the border between two atoms of one element moves easily. So a species' gain of Bader electrons overstates what the hole draws from the slab, most of all where its atom is bonded to the surface. A bond here is a distance within about 0.4 Å of the sum of two covalent radii.", "scale": "The calculation gives only differences, so each functional is made to match one measured line of each element, which no shift depends on: Zr 3d5/2 at 178.8 eV from the Fermi level in zirconium (as given by the X-Ray Data Booklet), with HSE06 made to match r²SCAN on ZrCl4 gas instead; N 1s at 405.52 eV in NH3 gas (as given by Jana and Herbert, 2023); C 1s at 290.84 eV in CH4 gas (as given by Wang and Chong, 2025); O 1s at 539.9 eV in H2O gas (as given by Ozaki et al., 2016); Zn 2p3/2 at 1021.8 eV from the Fermi level in zinc (as given by the X-Ray Data Booklet), with HSE06 made to match r²SCAN on ZnMe2 gas instead. ", "known_errors": "Our lab check was on OH, water and small molecules on oxides, half of them on TiO₂. r²SCAN missed 14 measured shifts between two lines of one element in one sample by 0.30 eV on average, or 11% of their mean size (HSE06 by 0.31 eV and PBEsol by 0.29 eV), and by 1.1 at most, and had the right sign in 14 of the 14 of 0.2 eV or more. It missed 4 distances between lines of unlike elements by 0.34 eV on average, or 0.16% (HSE06 by 0.26 eV and PBEsol by 0.53 eV), and by 0.5 at most. That met our own marks. It had no case like this one, with such a species on this sort of substrate, so these values' errors may be larger. A transition metal's own line in a compound is less sure: r²SCAN missed 6 measured shifts of Ti, Cr, Fe and Co between gases by 0.45 eV on average, or 18% (HSE06 by 0.30 eV). The scale of Zr and Zn is set in a metallic crystal, and carries over to other materials less well. On such scales r²SCAN's binding energies of gases were off from measurements by -0.1 to +0.1 eV for Sn, -1.2 to -0.3 eV for Ti, -1.1 to -0.3 eV for Cr, +0.3 to +0.4 eV for Fe and +0.2 to +0.9 eV for Co (at most 0.3%), and no other element was tested. A distance between such a line and another element's has that error too, and shifts between like compounds should be surer. On the molecules by which we chose the PAW files, r²SCAN's shifts differed on average from those of all-electron PySCF, whose whole core relaxes, by 0.05 eV for Zr (2%; 4 molecules; 0.05 eV in the final-state part alone), 0.04 eV for N (1%; 8 molecules; 0.02 eV in the final-state part alone), 0.05 eV for C (1%; 10 molecules; 0.03 eV in the final-state part alone), 0.03 eV for O (2%; 8 molecules; 0.05 eV in the final-state part alone) and 0.14 eV for Zn (6%; 3 molecules; 0.29 eV in the final-state part alone). In tests on a few insulators and semiconductors, a line moved by 0.03 eV on average and 0.16 at most with the holes twice as far apart, at the same coverage (21 holes, in PBEsol); by 0.03 eV on average and 0.10 at most with a thicker slab (9 holes, in PBEsol); by 0.01 eV on average and 0.08 at most with a finer k-mesh (15 holes, in PBEsol); by 0.03 eV on average and 0.13 at most with a cutoff of 600 eV and exact projectors (9 holes, in r²SCAN). Between our thin slabs of one compound, the distance of the substrate's own lines from each other varies by up to about 0.4 eV (0.7 in SrTiO₃). No shift of a surface species from a free molecule was checked against measurements, and such a one also has the error of the face's vacuum level. The lines are for this coverage, and include the field of the species in the other cells. In three PBEsol tests outside metals, a quarter of the coverage moved a line by 0.14 to 0.37 eV, or 14 to 27% of the species' change to the vacuum level. A line also depends on its structure: bonds 0.02 Å shorter moved one molecule's Hf 4f by 0.22 eV.", "substrate": {"about": "Its own lines are of a hole on one atom near the clean slab's middle, which is only 6 Å under its outermost atoms, moved by their initial-state shifts to the mean of that element's atoms there.", "binding_energy_eV": {"Zn 2p3/2": {"r²SCAN": 1025.69, "HSE06": 1025.85, "PBEsol": 1025.55}, "O 1s": {"r²SCAN": 534.95, "HSE06": 534.95, "PBEsol": 535.05}}, "electronic_permittivity_in_the_slab's_middle_in_r²SCAN": 4.3, "change_of_the_vacuum_level_from_the_clean_face's_in_r²SCAN_eV": 0.01}, "lines": [{"line": "Zr 3d5/2", "atom": "Zr1", "which_is": "Zr in C6H18N3Zr, bonded to 3 N, and to 2 O of the surface", "atoms_like_it_with_itself": 1, "bond_lengths_ang": {"N": [2.06, 2.08, 2.09], "surface O": [2.13, 2.23]}, "height_over_the_clean_face's_outermost_heavy_atom_ang": 1.7, "binding_energy_eV": {"r²SCAN": 185.07, "HSE06": 185.14, "PBEsol": 184.71}, "shifts": [{"from": "free Zr(NMe2)4's Zr bonded to 4 N", "eV": {"r²SCAN": -0.15, "HSE06": -0.08, "PBEsol": -0.22}, "initial-state_part_in_r²SCAN_eV": 0.53, "final-state_part_in_r²SCAN_eV": -0.68}], "in_r²SCAN": {"bader_charge_without_and_with_the_hole_e": [2.45, 2.39], "species'_gain_of_bader_electrons_with_the_hole": 0.25, "correction_for_the_hole's_images_already_included_eV": 3.17}}, {"line": "N 1s", "atom": "N2", "which_is": "N in C6H18N3Zr, bonded to 2 C and Zr", "atoms_like_it_with_itself": 3, "bond_lengths_ang": {"C": [1.44, 1.45], "Zr": [2.08]}, "height_over_the_clean_face's_outermost_heavy_atom_ang": 2.7, "binding_energy_eV": {"r²SCAN": 402.08, "HSE06": 402.17, "PBEsol": 402.23}, "shifts": [{"from": "free Zr(NMe2)4's N bonded to 2 C and Zr", "eV": {"r²SCAN": -0.77, "HSE06": -0.71, "PBEsol": -0.79}, "initial-state_part_in_r²SCAN_eV": -0.03, "final-state_part_in_r²SCAN_eV": -0.74}], "in_r²SCAN": {"bader_charge_without_and_with_the_hole_e": [-1.3, -1.21], "species'_gain_of_bader_electrons_with_the_hole": 0.12, "range_of_the_like_atoms'_initial-state_shifts_from_this_one_eV": [-0.06, 0.06], "correction_for_the_hole's_images_already_included_eV": 3.25}}, {"line": "C 1s", "atom": "C3", "which_is": "C in C6H18N3Zr, bonded to 3 H and N", "atoms_like_it_with_itself": 6, "bond_lengths_ang": {"H": [1.09, 1.1, 1.1], "N": [1.45]}, "height_over_the_clean_face's_outermost_heavy_atom_ang": 2.3, "binding_energy_eV": {"r²SCAN": 289.96, "HSE06": 290.04, "PBEsol": 289.88}, "shifts": [{"from": "free Zr(NMe2)4's C bonded to 3 H and N (the mean of 8 such atoms, at 290.89 eV in r²SCAN, which lie from 290.81 to 290.98)", "eV": {"r²SCAN": -0.94, "HSE06": -0.88, "PBEsol": -0.99}, "initial-state_part_in_r²SCAN_eV": -0.08, "final-state_part_in_r²SCAN_eV": -0.86}], "in_r²SCAN": {"bader_charge_without_and_with_the_hole_e": [0.43, -0.76], "species'_gain_of_bader_electrons_with_the_hole": 0.08, "range_of_the_like_atoms'_initial-state_shifts_from_this_one_eV": [-0.24, 0.21], "correction_for_the_hole's_images_already_included_eV": 3.19}}, {"line": "O 1s", "atom": "O4", "which_is": "surface O bonded to H and Zn, and to Zr of the species", "atoms_like_it_with_itself": 1, "bond_lengths_ang": {"H": [0.99], "Zn": [1.94], "species Zr": [2.13]}, "hydrogen_bonds": ["donated to O, 1.74 Å from the H"], "height_over_the_clean_face's_outermost_heavy_atom_ang": 0.0, "binding_energy_eV": {"r²SCAN": 535.46, "HSE06": 535.49, "PBEsol": 535.47}, "shifts": [{"from": "the substrate's own line", "eV": {"r²SCAN": 0.51, "HSE06": 0.54, "PBEsol": 0.43}, "initial-state_part_in_r²SCAN_eV": -0.37, "final-state_part_in_r²SCAN_eV": 0.88}], "in_r²SCAN": {"bader_charge_without_and_with_the_hole_e": [-1.34, -0.85], "correction_for_the_hole's_images_already_included_eV": 2.94}}, {"line": "O 1s", "atom": "O5", "which_is": "surface O bonded to H and Zn, and to Zr of the species", "atoms_like_it_with_itself": 1, "bond_lengths_ang": {"H": [0.97], "Zn": [1.96], "species Zr": [2.23]}, "hydrogen_bonds": ["accepted from O, 1.97 Å from the H"], "height_over_the_clean_face's_outermost_heavy_atom_ang": 0.1, "binding_energy_eV": {"r²SCAN": 536.49, "HSE06": 536.54, "PBEsol": 536.44}, "shifts": [{"from": "the substrate's own line", "eV": {"r²SCAN": 1.53, "HSE06": 1.59, "PBEsol": 1.39}, "initial-state_part_in_r²SCAN_eV": 0.45, "final-state_part_in_r²SCAN_eV": 1.08}], "in_r²SCAN": {"bader_charge_without_and_with_the_hole_e": [-1.36, -0.85], "correction_for_the_hole's_images_already_included_eV": 2.97}}], "agreement_of_the_functionals": {"shifts_whose_sign_they_agree_on": 4, "shifts_whose_sign_they_disagree_on": 0, "other_shifts_within_0.1_eV_of_zero_in_one_or_more": 1, "their_mean_span": "0.13 eV, or 16% of the shifts' mean size"}, "clean_face's_top_atoms'_binding_energies_in_r²SCAN_eV": ["O bonded to H and Zn, 0.0 Å deep: 536.17", "O bonded to 2 H and Zn, 0.0 Å deep: 537.30", "O bonded to H and 3 Zn, 1.6 Å deep: 536.60", "O bonded to 3 Zn, 1.6 Å deep: 534.72", "O bonded to 4 Zn, 2.6 Å deep: 534.95"], "structure": {"about": "In Å, with z along the outward normal. The atoms with lines are numbered, and the rest of the species and the slab's nearest atoms follow.", "cell_ang": [[12.903, 0.0, 0.0], [0.0, 10.392, 0.0], [0.0, 0.0, 29.0]], "atoms": ["Zr1 0.00 0.00 0.00", "N2 -1.68 0.62 1.07", "C3 1.89 -2.43 0.62", "O4 1.26 -0.25 -1.70", "O5 -1.57 -0.17 -1.57", "C -2.91 1.34 0.88", "C -1.38 0.43 2.48", "H -3.78 0.79 1.27", "H -2.89 2.32 1.40", "H -3.09 1.54 -0.18", "H -1.32 1.38 3.02", "H -0.41 -0.07 2.61", "H -2.13 -0.20 2.98", "C 0.81 2.80 1.22", "N 1.22 1.62 0.49", "C 2.64 1.70 0.18", "H -0.26 2.79 1.39", "H 1.06 3.72 0.66", "H 1.32 2.87 2.19", "H 2.95 0.83 -0.40", "H 2.87 2.60 -0.43", "H 3.25 1.76 1.09", "C -0.38 -2.78 1.31", "N 0.56 -1.86 0.69", "H -1.38 -2.35 1.33", "H -0.43 -3.73 0.75", "H -0.09 -3.03 2.34", "H 2.57 -1.73 0.13", "H 2.29 -2.65 1.62", "H 1.90 -3.37 0.05", "H -2.43 -0.13 -1.15", "H 1.38 -1.17 -2.06", "Zn 1.59 0.90 -3.22", "Zn -1.59 0.78 -3.29", "H -1.58 -1.94 -2.44", "H 4.75 -0.11 -0.84", "H 0.38 4.89 -1.46", "H 1.50 3.97 -2.08", "O 1.36 4.88 -1.67", "O 1.60 -2.42 -3.26", "H -1.87 5.03 -0.89", "O -1.61 -2.43 -3.29", "O 5.25 -0.30 -1.63", "O -0.02 0.22 -4.27", "H 4.89 3.33 -2.45", "H 4.58 5.04 -0.89", "O 7.90 -0.31 -1.67", "O 1.61 2.80 -3.26", "O -1.30 4.88 -1.64", "O -3.23 0.22 -4.21", "Zn 0.08 -1.74 -4.23", "O 3.23 0.23 -4.17", "H -1.55 3.32 -2.46", "Zn 4.85 0.76 -3.19"]}, "run_times": ["the ground state of a slab in VASP, in PBEsol and then r²SCAN and then HSE06, with its answer to a field (203 atoms): 4,957 s on 16 vCPUs (Intel Xeon).", "a core hole of a slab in VASP, in PBEsol and then r²SCAN and then HSE06, 5 runs (203 atoms): 3,856 to 4,714 s each on 16 vCPUs (AMD EPYC, Intel Xeon)."]}